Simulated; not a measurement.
{"film": "amorphous SiO₂ of low density", "guest": "Mg", "method": "Plane-wave PAW DFT in our DFT code, at Γ, in fixed periodic cells with one added atom of the guest. Many starts were proposed by a learned potential, and r²SCAN found every structure here, with a cutoff of 330 eV, coarse grids and a held total spin. Energies are single points at those structures, with a free spin and the program's search for lower electronic states, in r²SCAN, r²SCAN+rVV10 and PBEsol at 570 eV, and in HSE06 and DD-PBE0 at 510 eV. (The cutoffs are smooth, and the program's warnings quote their upper ends, 10% higher.) Another method may prefer another site, spin or path than r²SCAN's. DD-PBE0 is PBE0 with 1/ε∞ of exact exchange, here 0.51. A full shell with a wide gap was tested for a magnetic state only in r²SCAN. There is no spin–orbit coupling, and no thermal or zero-point term. A cell's highest filled and lowest empty Kohn–Sham levels are given where they lie at the guest, shifted for its images, which can put them outside the gap.", "cells": "The film is modelled by 5 periodic cells, with no surface, which were chosen from 12 for a low energy and a wide gap. Each was built from chosen groups, with no dangling bond, by Wooten, Winer and Weaire's bond switching on our own rough springs, at a chosen 1.8 g/cm³, so its chemistry is assumed, and a deposited film has more defects. The learned potential PET-MAD-S 1.6 then relaxed each, with or without a brief anneal, and kept whichever of 60 or more local disturbances lowered it, and r²SCAN+rVV10 relaxed it to zero stress. This record uses 2 of them.", "check_against_measurements": "We found no measured energy of solution or charge level to check these against. Ten ions' bonds in silica, two silicate glasses and As₂Se₃ were a mean of 3.7% from those in X-ray absorption, and mostly too long, which missed our mark of 3%. The measured ions have compensating charges nearby, which these lack, and six are in a glass of another composition.", "known_errors": "Cells scatter by a median 0.14 eV, and in 10 trials another seed's first search moved the stablest energy by a mean of 0.15 eV (each about 6% of a typical one), and at worst by 0.65 eV. In cells four times as large, 9 energies at charge +1 moved by a mean of 0.02 eV (about 1%), 16 at +2 by 0.10 eV (2%), and 10 at higher charges by 0.25 eV (5%), and at worst by 0.53 eV. About a tenth of charged sites have a potential that is centred away from the guest, and can be further off. VASP's r²SCAN, at the same structures, differed from 21 energies of solution by a mean of 0.04 eV (1.5%). A search twice as hard found a site over 0.1 eV lower for 16 of 81 charges, and ended that much higher for 3. Real films have rarer and deeper sites, and other defects, than a few small cells do, and their density may differ.", "film_alone": {"atoms_in_a_cell": {"Si": 36, "O": 72}, "density_g_per_cm3": 1.97, "r²SCAN_permittivity_at_Γ_as_a_median_of_three_cells": {"static": 3.31, "optical": 1.98}, "gap_at_Γ_eV": {"r²SCAN": 6.48, "r²SCAN+rVV10": 6.36, "PBEsol": 5.73, "HSE06": 7.53, "DD-PBE0": 10.99}}, "definitions": "An energy of solution is that of moving one atom from its own crystal (hcp Mg, relaxed in each semilocal method on a dense mesh), or from the vacuum, to the lowest site found in a cell. Any electrons go to or from the middle of that method's gap. A real contact sets another Fermi level, and each eV higher adds the charge × 1 eV, so a negative energy needn't mean that the metal dissolves. A charge is the whole cell's, and needn't be the guest's oxidation state. Its images are corrected by Kumagai and Oba's scheme. Charges from 0 to +2 were tried. A learned potential relaxed over 100 starts in a cell, in its voids and its bonds, and at each charge r²SCAN relaxed the lowest few and some others. The guest replaces no atom, so a slow reaction with the film could end lower. A charge has values only if r²SCAN leaves no loose electron, hole or spin in the film in at least half of the cells, though the film's own bonds may take up or give a pair of electrons. A level under 0 or over the gap lies in a band. Two of the film's atoms count as bonded up to 0.33 Å over their covalent radii's sum, unless both are Si, Ge, B or P and they share two or more N, O or C neighbours. A bond is listed as broken or made only if their distance also changes by over 0.5 Å, and a metal's contacts with metals, Si or Ge aren't listed.", "stablest_charge_at_mid-gap": {"r²SCAN": "+2", "r²SCAN+rVV10": "+2", "PBEsol": "+2", "HSE06": "+2", "DD-PBE0": "+2"}, "its_mean_energy_of_solution_eV": {"from_its_crystal": {"r²SCAN": 0.23, "r²SCAN+rVV10": 0.05, "PBEsol": 0.29}, "from_the_free_atom": {"r²SCAN": -1.48, "r²SCAN+rVV10": -1.77, "PBEsol": -1.42, "HSE06": -1.76, "DD-PBE0": -2.79}}, "mean_charge_levels_over_the_valence_edge_eV": {"r²SCAN": {"+2/0": 3.28}, "r²SCAN+rVV10": {"+2/0": 3.28}, "PBEsol": {"+2/0": 2.91}, "HSE06": {"+2/0": 4.14}, "DD-PBE0": {"+2/0": 6.48}}, "methods_agree_on": {"the_stablest_charge": true, "the_sign_from_its_crystal": true, "the_sign_from_the_free_atom": true}, "by_charge": {"0": {"mean_from_its_crystal_eV": {"r²SCAN": 0.31, "r²SCAN+rVV10": 0.25, "PBEsol": 0.39}, "mean_from_the_free_atom_eV": {"r²SCAN": -1.4, "r²SCAN+rVV10": -1.57, "PBEsol": -1.33, "HSE06": -1.0, "DD-PBE0": -0.81}, "r²SCAN_lowest_sites": {"cell 1": {"from_its_crystal_eV": 0.02, "film's_bonds_changed": {"broken": {"Si–O": 3}, "made": {"Si–O": 1}}, "neighbours_Å": "O 1.84, O 1.85, O 2.09, O 2.39", "cell's_moment_μB": 0, "atoms_within_3.6_Å_of_the_guest_xyz": "O 1.67 -0.78 -0.12; O 0.12 1.84 0.17; O -1.42 -1.09 1.08; O -2.00 -0.48 -1.22; Si -2.77 -0.78 0.17; O -0.16 -0.92 -2.79; Si 1.21 2.74 -0.53; Si 2.67 -1.41 0.90; Si -1.56 -1.57 -2.38; O 2.07 0.47 -2.63; Si -1.40 -1.59 2.65; O 2.28 -0.96 2.42; Si 0.72 0.27 -3.46"}, "cell 2": {"from_its_crystal_eV": 0.6, "film's_bonds_changed": {"broken": {"Si–O": 1}}, "neighbours_Å": "O 1.86, O 2.12, O 2.15, O 2.17, O 2.20, O 2.24", "guest's_Bader_charge_e": 1.77, "cell's_moment_μB": 0, "highest_filled_level": {"over_the_film's_valence_edge_eV": 2.46, "share_on_the_guest": 0.01}, "atoms_within_3.6_Å_of_the_guest_xyz": "O 1.11 1.38 -0.57; O -2.04 0.58 -0.05; O -1.17 -1.42 1.13; O -0.02 -1.45 -1.62; O -0.54 0.88 1.95; O 1.34 -1.51 0.98; Si -2.08 0.07 1.68; Si 0.06 -2.27 1.72; Si 1.96 2.40 0.27; Si -2.87 0.02 -1.33; Si 1.00 -0.97 -2.87; Si 0.73 1.40 2.82; Si -1.40 -2.42 -1.78; O 0.44 0.48 -3.28; O -2.68 -1.60 -1.30; O 1.70 2.25 1.89; O -2.18 0.59 -2.68; Si 2.95 -1.83 0.90"}}}, "+1": {"mean_from_its_crystal_eV": {"r²SCAN": 0.73, "r²SCAN+rVV10": 0.61, "PBEsol": 0.9}, "mean_from_the_free_atom_eV": {"r²SCAN": -0.98, "r²SCAN+rVV10": -1.2, "PBEsol": -0.82, "HSE06": -0.91, "DD-PBE0": -1.41}, "r²SCAN_lowest_sites": {"cell 1": {"from_its_crystal_eV": 0.63, "charge_correction_in_that_eV": 0.43, "film's_bonds_changed": {"broken": {"Si–O": 1}}, "neighbours_Å": "O 1.82, O 2.08, O 2.08, O 2.22, O 2.22", "guest's_Bader_charge_e": 1.77, "cell's_moment_μB": 1.0, "guest's_Hirshfeld_moment_μB": 0.01, "highest_filled_level": {"over_the_film's_valence_edge_eV": 0.77, "share_on_the_guest": 0.01}, "lowest_empty_level": {"over_the_film's_valence_edge_eV": 3.68, "share_on_the_guest": 0.01}, "atoms_within_3.6_Å_of_the_guest_xyz": "O 0.70 -1.59 -0.55; O -1.31 -0.17 1.61; O 0.93 1.53 -1.06; O 1.08 0.39 1.90; O -1.48 0.98 -1.34; Si -0.29 1.84 -2.12; Si -0.15 -0.23 2.81; Si -2.95 -0.05 1.40; Si 1.92 1.84 1.92; Si 0.66 -3.04 -1.15; Si 2.60 1.82 -1.00; O 2.83 1.86 0.60; O -3.24 1.24 0.47; Si -3.08 1.43 -1.13; O 0.77 2.96 1.88"}, "cell 2": {"from_its_crystal_eV": 0.84, "charge_correction_in_that_eV": 0.47, "film's_bonds_changed": "none", "neighbours_Å": "O 2.15, O 2.18, O 2.20, O 2.66", "guest's_Bader_charge_e": 1.16, "cell's_moment_μB": 1.0, "guest's_Hirshfeld_moment_μB": 0.53, "highest_filled_level": {"over_the_film's_valence_edge_eV": 3.37, "share_on_the_guest": 0.56}, "atoms_within_3.6_Å_of_the_guest_xyz": "O 0.37 2.12 -0.13; O 1.13 -1.09 -1.51; O 2.11 -0.11 0.60; O -2.07 -0.22 -1.65; Si 2.57 -1.05 -0.71; O -2.22 1.91 0.58; Si -0.97 2.91 0.55; Si -3.12 -1.14 -0.79; O -3.38 -0.47 0.62; Si 1.77 2.96 -0.55; O -2.37 -2.55 -0.55; Si 0.71 -1.76 -2.99; Si 2.84 -0.04 2.14; Si -3.13 0.86 1.47"}}}, "+2": {"mean_from_its_crystal_eV": {"r²SCAN": 0.23, "r²SCAN+rVV10": 0.05, "PBEsol": 0.29}, "mean_from_the_free_atom_eV": {"r²SCAN": -1.48, "r²SCAN+rVV10": -1.77, "PBEsol": -1.42, "HSE06": -1.76, "DD-PBE0": -2.79}, "r²SCAN_lowest_sites": {"cell 1": {"from_its_crystal_eV": 0.21, "charge_correction_in_that_eV": 1.77, "film's_bonds_changed": "none", "neighbours_Å": "O 1.97, O 2.01, O 2.02, O 2.08, O 2.20", "guest's_Bader_charge_e": 1.78, "cell's_moment_μB": 0, "atoms_within_3.6_Å_of_the_guest_xyz": "O 0.96 1.51 0.83; O -1.54 -1.30 0.08; O 1.09 -1.27 -1.14; O 0.01 1.50 -1.44; O 0.91 -1.46 1.38; Si 0.66 2.62 -0.39; Si 1.27 -2.42 0.08; Si -2.32 -1.39 1.59; Si -1.33 -2.71 -0.86; Si 0.52 -1.60 -2.70; O -2.70 0.11 1.96; Si 2.05 1.63 2.11; Si 0.48 1.35 -3.05; Si 0.27 -1.63 2.95; O 0.00 -3.40 -0.17; O 0.26 -0.19 -3.41; O -0.91 -2.30 -2.36; O -1.26 -2.04 2.61; O 2.74 0.20 2.30"}, "cell 2": {"from_its_crystal_eV": 0.25, "charge_correction_in_that_eV": 1.7, "film's_bonds_changed": "none", "neighbours_Å": "O 2.09, O 2.13, O 2.14, O 2.16, O 2.40", "guest's_Bader_charge_e": 1.8, "cell's_moment_μB": 0, "atoms_within_3.6_Å_of_the_guest_xyz": "O 0.28 -2.07 -0.12; O -1.75 -0.89 -0.82; O -0.65 1.85 -0.87; O 1.33 0.54 -1.62; O 0.96 0.28 2.19; O -1.59 -0.02 2.17; Si -1.27 -2.46 -0.56; Si 0.51 1.91 -2.08; Si -0.42 0.95 2.82; O -0.61 2.46 2.27; Si -2.23 2.47 -0.88; Si 1.63 -3.03 0.26; O 2.87 -2.01 0.35; Si 2.96 0.20 -1.92; Si -3.23 -0.36 -1.46"}}}}, "run_times": ["the guest's starting places, by geometry alone, 2 runs: 18 s each on 4 vCPUs (Intel Xeon).", "relaxations with a learned potential, and not DFT, 12 runs (109 atoms): 7 to 31 s each on one shared H100.", "relaxations at each charge, in r²SCAN at the searches' cutoff, in our DFT code, 2 runs (109 atoms): 895 to 1,198 s each on 8 vCPUs (AMD EPYC, AMD EPYC 9755).", "single points in r²SCAN, then r²SCAN+rVV10, then PBEsol, with the search for lower states, in our DFT code, 8 runs (108 to 109 atoms): 68 to 226 s each on 8 vCPUs (AMD EPYC, Intel Xeon).", "single points in HSE06, then DD-PBE0, with the search for lower states, in our DFT code, 2 runs (108 atoms): 13 to 14 s each on one H200.", "single points in HSE06, then DD-PBE0, with the search for lower states, in our DFT code, 6 runs (109 atoms): 15 to 29 s each on one H100.", "relaxations of the film with the guest taken out, in r²SCAN at the searches' cutoff, in our DFT code, 2 runs (108 atoms): 530 to 796 s each on 4 vCPUs (Intel Xeon).", "the free atom in r²SCAN, in our DFT code (1 atoms): 39 s on 8 vCPUs (AMD EPYC).", "the free atom in r²SCAN+rVV10, in our DFT code (1 atoms): 51 s on 8 vCPUs (AMD EPYC).", "the free atom in PBEsol, in our DFT code (1 atoms): 7 s on 8 vCPUs (AMD EPYC).", "the free atom in HSE06, in our DFT code (1 atoms): 27 s on 8 vCPUs (AMD EPYC).", "the free atom in DD-PBE0, in our DFT code (1 atoms): 95 s on 8 vCPUs (AMD EPYC).", "the guest's own crystal, relaxed in r²SCAN, in our DFT code (2 atoms): 18 s on 8 vCPUs (AMD EPYC).", "the guest's own crystal, relaxed in r²SCAN+rVV10, in our DFT code (2 atoms): 13 s on 8 vCPUs (AMD EPYC).", "the guest's own crystal, relaxed in PBEsol, in our DFT code (2 atoms): 9 s on 8 vCPUs (AMD EPYC)."]}